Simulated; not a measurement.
{"what": "Modifying a surface, as before an etch: added I, on bare RuAl(110)", "coverage": "12 I atoms in the cell, which is 12.0 per nm², or 3/2 for each (1×1) cell of the unreconstructed face", "series": "The coverage changes, through 1, 4, 8 and 12 in the cell.", "method": "Plane-wave PAW DFT in our DFT code, with a smooth cutoff centred on 570 eV, a Γ-centred 3×3 mesh, a dipole correction, and Gaussian smearing of 0.2 eV, extrapolated to zero. Slabs and gases were relaxed in r²SCAN+rVV10. RPBE and rev-vdW-DF2 are single points on the r²SCAN+rVV10 structures and lattice, and of those only rev-vdW-DF2 has dispersion. The cell keeps the untreated lattice, so a modified layer can be strained. Energies have no zero-point, thermal or spin–orbit terms, and none is a barrier. Each slab's energy had a search for lower electronic states, spin-polarised ones included. Each gas is the lowest of a few shapes, in each functional's own lowest spin, which needn't be the measured ground state.", "starting_surface": "Al₃₂Ru₃₂, over 100.2 Å². The slab was cut from the bulk crystal, with 4 atomic layers. The lowest 2 are held at the bulk's places. In r²SCAN+rVV10 this slab is slightly lower with weak magnetic moments, which may be an artefact of the functional.", "search": "Basin hopping with short anneals, on the learned potentials PET-MAD-XS and PET-MAD-S (1.6), which have no spin, tried 13,880 structures, with the added atoms on the surface, in its bonds and beneath it. From the lowest, 400 more were tried on another learned potential. In at least one round the lowest there didn't count, as part of its layer had come off or stood too high. The lowest structures with other added elements were also tried here, first on a learned potential. The surface's own atoms could move, but none was added or lost. A structure didn't count if a molecule had come off, if two like added atoms had bonded, if one lay among the held atoms, or if it stood over 6 Å above the starting top. As that limit had refused lower structures here, a last search of 4,651 more, and then on the other potential, allowed 9 Å. DFT calculated 26 of them and relaxed 12, with PET-MAD-S choosing the optimiser's steps. The lowest in this cell needn't be the real surface's form, nor one that it can reach.", "known_errors": "This kind's check against measurements passed for structures, and missed for energies and levels. In r²SCAN+rVV10, 25 bond lengths of adatoms on metals, Si and Ge were off by a mean 1.3% (0.03 Å), and the commonest site was right in all 30 layers, though for I on Ni(100) the lowest structure was a rebuilt one, and not the measured overlayer. It overbound H, O, Cl and I on metals by a mean 12% of the bond to the free atom (0.41 eV in 14 cases, against a mark of 8%), and by 28% in the four with a halogen. On those 14, rev-vdW-DF2 erred by 12% and RPBE by 5%. They take the lowest calculated coverage, which can be below the measured one. In r²SCAN+rVV10, eight changes of a work function, ionisation energy or electron affinity were off by a mean 38% (0.51 eV, against a mark of 25%), and 11 of 12 measured signs were right. The largest error was 87% (2.6 eV), for O on diamond, where the search found a rebuilt layer that the real surface needn't have. Against nine measured enthalpies of reactions among main-group gases, the bare electronic energies were off by a mean 2% (0.16 eV) in r²SCAN+rVV10, 8% in RPBE, 5% in rev-vdW-DF2 and 2% in HSE06. Against four of tungsten's fluorides, which also lack spin–orbit coupling, r²SCAN+rVV10 overbound by a mean 7% (0.9 eV). Removal energies haven't been checked against measurements, and aren't etch rates. They can jump by several eV between coverages, with how well the hole heals. Of about 1,600 whose remaining atoms another calculation also reached, a fifth were over 10% lower with the rest in its lowest known form. RPBE's removal energies can be far below the others'. In one test each on Si, TiN and HfO₂, relaxing the slabs in RPBE at its own volume raised them by 1, 5 and 19% (up to 0.65 eV), which closed under a fifth of that difference. A second search, twice as hard and from another seed, ended over 0.05 eV a cell above or below the first in 3 of 78 plain overlayers, and in 33 of 76 rebuilt layers. Those 33 differed by a median 3% of the mean reaction energy (0.04 eV), and four by over 10%. On the same structures and one k-point, VASP differed from our DFT code by a mean 0.7% in both 173 reaction energies (0.01 eV) and 100 removal energies (0.03 eV). Lower structures can still have been missed. A rebuilt layer's shift of levels depends on the structure that its search ended in, which all the methods share. In 76 such layers a second search moved it by a mean 22% (0.24 eV) in r²SCAN+rVV10, and by up to 2 eV, with a change of sign. It moved 78 plain overlayers' shifts by a mean 4%, and seven of those by 0.05 to 0.5 eV.", "doubts": ["Some of these results are doubtful; see the notes after them."], "lowest_structure_in_r²SCAN+rVV10": "Back bonds broken in the cell: 11. Added atoms that lie beneath a neighbour: 2. Atoms other than H, N, O, S and halogens that lie over 1.2 Å from the starting places that they best match: 1 Al (up to 7.8 Å; 1 lifted by over 1.5 Å, and at most 6.4) and 1 Ru (up to 6.6 Å; 1 lifted by over 1.5 Å, and at most 2.2). New bonds among the surface's own atoms: 2 Al–Ru.", "reaction_energies_eV (negative is downhill)": [{"reaction": "1/2 I₂(g) → I(surface)", "mean_from_the_starting_surface": {"r²SCAN+rVV10": -1.4, "RPBE": -0.73, "rev-vdW-DF2": -1.24}, "methods_on_its_sign": "they agree", "mean_from_8_to_12_in_the_cell": {"r²SCAN+rVV10": -0.47, "RPBE": -0.21, "rev-vdW-DF2": -0.41}}, {"reaction": "I(g) → I(surface)", "mean_from_the_starting_surface": {"r²SCAN+rVV10": -2.45, "RPBE": -1.73, "rev-vdW-DF2": -2.36}, "methods_on_its_sign": "they agree"}, {"reaction": "HI(g) → I(surface) + 1/2 H₂(g)", "mean_from_the_starting_surface": {"r²SCAN+rVV10": -1.36, "RPBE": -0.7, "rev-vdW-DF2": -1.23}, "methods_on_its_sign": "they agree"}], "taking_off_an_atom": {"about": "The energy to take one atom of the surface into the gas, alone or with ligands from within 5 Å. PET-MAD-S ranked up to 12 unlike atoms that have enough within that reach, mostly with only their own and the nearest others, and DFT relaxed what the easiest of those left behind. That had no further search, so each value is an upper bound on its reaction's energy in this cell. A lone atom was taken from a modified site. Bonds and moves are net changes, since a like atom can drop into the hole. Only these products were tried.", "from_this_surface": [{"leaves_as": "RuI₄(g)", "its_unpaired_electrons_in_r²SCAN+rVV10": 0, "energy_eV": {"r²SCAN+rVV10": 5.68, "RPBE": 2.3, "rev-vdW-DF2": 5.13}, "methods_on_the_sign": "they agree", "bonds_cut": {"Al–Ru": 2, "Ru–I": 6, "Al–I": 1}, "net_bonds_gained_by_the_rest": {"Al–I": 1, "Ru–I": -1}, "its_ligands": "It had 4 of its 4 ligands, but by the net change it left 1 of those behind, and took 1 from other atoms.", "atoms_tried": 1, "largest_move_of_the_rest_Å": 2.05, "doubts": ["Some of these results are doubtful; see the notes after them."], "with_the_rest_in_its_lowest_known_form": {"about": "Another calculation reached a lower structure of the remaining atoms, by taking Ru off the surface with added I (8 in the cell). Getting there from this one may take several hops, which weren't calculated.", "energy_eV": {"r²SCAN+rVV10": 2.41, "RPBE": 1.22, "rev-vdW-DF2": 2.25}, "doubts": ["Some of these results are doubtful; see the notes after them."], "notes_on_the_results": {"doubts": ["It's magnetic in r²SCAN+rVV10 (3.7 μB over all atoms) but hardly or not at all in RPBE, so that may be r²SCAN's known excess of magnetism."]}}, "notes_on_the_results": {"doubts": ["It's magnetic in r²SCAN+rVV10 (4.7 μB over all atoms) but hardly or not at all in RPBE, so that may be r²SCAN's known excess of magnetism."]}}, {"leaves_as": "AlI₃(g)", "its_unpaired_electrons_in_r²SCAN+rVV10": 0, "energy_eV": {"r²SCAN+rVV10": 1.25, "RPBE": 0.26, "rev-vdW-DF2": 1.1}, "methods_on_the_sign": "they agree", "bonds_cut": {"Al–I": 1}, "its_ligands": "It had 3 of its 3 ligands already.", "atoms_tried": 1, "largest_move_of_the_rest_Å": 0.18, "doubts": ["Some of these results are doubtful; see the notes after them."], "notes_on_the_results": {"doubts": ["It's magnetic in r²SCAN+rVV10 (3.6 μB over all atoms) but hardly or not at all in RPBE, so that may be r²SCAN's known excess of magnetism."]}}], "from_the_starting_surface": [{"leaves_as": "Ru(g)", "its_unpaired_electrons_in_r²SCAN+rVV10": 4, "energy_eV": {"r²SCAN+rVV10": 7.37, "RPBE": 6.73, "rev-vdW-DF2": 7.73}, "methods_on_the_sign": "they agree", "bonds_cut": {"Al–Ru": 6}, "atoms_tried": 1, "largest_move_of_the_rest_Å": 0.07, "doubts": ["Some of these results are doubtful; see the notes after them."], "notes_on_the_results": {"doubts": ["It's magnetic in r²SCAN+rVV10 (4.3 μB over all atoms) but hardly or not at all in RPBE, so that may be r²SCAN's known excess of magnetism."]}}], "gave_no_value": ["Ru"]}, "the_modified_layer": {"about": "All in r²SCAN+rVV10, as means over each group. For the surface's own atoms, two numbers are the values before and after the modification. Bonds are judged by distance. A back bond joins two of the starting surface's atoms, other than H and terminal groups, and counts as broken once it's 25% longer or another atom has gone into it. ICOHP (more negative for a stronger covalent bond, and not a bond energy) and the bond order ICOBI come from our DFT code's own, still provisional projection, and compare only between bonds of the same elements. Bader's charges are left out where their basins are in doubt. Löwdin's depend on the projection, and show only trends.", "added_atoms": [{"atoms": "3 I, bonded to 2 Ru", "height_over_those_Å": 1.66, "Bader_charge_e": -0.26, "Löwdin_charge_e": 0.08, "I–Ru": {"length_Å": 2.72, "range_Å": [2.66, 2.77], "ICOHP_eV": -1.87, "ICOBI": 0.38}}, {"atoms": "2 I, bonded to 3 Ru", "height_over_those_Å": 1.53, "Bader_charge_e": -0.11, "Löwdin_charge_e": 0.28, "I–Ru": {"length_Å": 2.696, "range_Å": [2.57, 2.82], "ICOHP_eV": -1.9, "ICOBI": 0.36}}, {"atoms": "2 I, bonded to 1 Al", "height_over_those_Å": 0.9, "Bader_charge_e": -0.73, "Löwdin_charge_e": -0.17, "I–Al": {"length_Å": 2.504, "ICOHP_eV": -5.66, "ICOBI": 0.95}}, {"atoms": "1 I, bonded to 2 Al and 2 Ru", "height_over_those_Å": 2.07, "Bader_charge_e": -0.4, "Löwdin_charge_e": 0.32, "I–Ru": {"length_Å": 2.777, "range_Å": [2.73, 2.83], "ICOHP_eV": -1.36, "ICOBI": 0.31}, "I–Al": {"length_Å": 2.762, "range_Å": [2.7, 2.82], "ICOHP_eV": -2.85, "ICOBI": 0.42}}, {"atoms": "1 I, bonded to 1 Al, with at least one of those over 0.6 Å above it", "height_over_those_Å": -0.9, "Bader_charge_e": -0.74, "Löwdin_charge_e": -0.22, "I–Al": {"length_Å": 2.531, "ICOHP_eV": -5.35, "ICOBI": 0.89}}, {"atoms": "1 I, bonded to 1 Al and 1 Ru", "height_over_those_Å": 1.93, "Bader_charge_e": -0.5, "Löwdin_charge_e": -0.01, "I–Ru": {"length_Å": 2.741, "ICOHP_eV": -1.55, "ICOBI": 0.31}, "I–Al": {"length_Å": 2.878, "ICOHP_eV": -2.64, "ICOBI": 0.42}}, {"atoms": "1 I, bonded to 5 Ru", "height_over_those_Å": 0.83, "Bader_charge_e": -0.11, "Löwdin_charge_e": 0.65, "I–Ru": {"length_Å": 2.694, "range_Å": [2.59, 2.97], "ICOHP_eV": -1.54, "ICOBI": 0.24}}, {"atoms": "1 I, bonded to 1 Al and 1 Ru, with at least one of those over 0.6 Å above it", "height_over_those_Å": 0.77, "Bader_charge_e": -0.51, "Löwdin_charge_e": -0.07, "I–Al": {"length_Å": 2.688, "ICOHP_eV": -3.91, "ICOBI": 0.62}, "I–Ru": {"length_Å": 2.838, "ICOHP_eV": -1.8, "ICOBI": 0.37}}], "lowest_and_highest_added_atom_over_the_starting_top_Å": [0.15, 8.7], "mean_distance_to_the_nearest_like_added_atom_Å": {"I": 3.61}, "the_surface's_atoms": [{"atoms": "3 Al, bonded to 1 I of the added atoms", "rise_Å": -0.13, "Bader_charge_e": [1.72, 2.0], "change_of_Löwdin_charge_e": 0.05, "back_bonds_an_atom": {"before": 6.0, "kept": 5.3, "broken": 0.7, "new": {"Al": 0.3}}, "kept_back_bonds": {"to": "Ru", "length_Å": [2.573, 2.539], "ICOHP_eV": [-1.87, -1.91], "ICOBI": [0.34, 0.332]}}, {"atoms": "1 lifted Al, bonded to 4 I of the added atoms", "rise_Å": 6.37, "Bader_charge_e": [1.72, 2.21], "change_of_Löwdin_charge_e": 0.43, "back_bonds_an_atom": {"before": 6.0, "kept": 0.0, "broken": 6.0}}, {"atoms": "4 Ru, bonded to 1 I of the added atoms", "rise_Å": 0.07, "Bader_charge_e": [-1.94, -1.82], "change_of_Löwdin_charge_e": -0.05, "size_of_the_Hirshfeld_moment_μB": [0.19, 0.01], "back_bonds_an_atom": {"before": 7.0, "kept": 6.5, "broken": 0.5, "new": {"Ru": 0.2}}, "kept_back_bonds": {"to": "Al", "length_Å": [2.575, 2.588], "ICOHP_eV": [-1.8, -1.76], "ICOBI": [0.308, 0.289]}}, {"atoms": "3 Ru, bonded to 2 I of the added atoms", "rise_Å": 0.1, "Bader_charge_e": [-1.83, -1.53], "change_of_Löwdin_charge_e": -0.05, "size_of_the_Hirshfeld_moment_μB": [0.3, 0.01], "back_bonds_an_atom": {"before": 6.0, "kept": 5.7, "broken": 0.3, "new": {"Ru": 0.3}}, "kept_back_bonds": {"to": "Al", "length_Å": [2.577, 2.605], "ICOHP_eV": [-1.94, -1.76], "ICOBI": [0.366, 0.317]}}, {"atoms": "2 Ru, bonded to 3 I of the added atoms", "rise_Å": 0.3, "Bader_charge_e": [-1.83, -1.03], "change_of_Löwdin_charge_e": -0.05, "size_of_the_Hirshfeld_moment_μB": [0.3, 0.01], "back_bonds_an_atom": {"before": 6.0, "kept": 5.0, "broken": 1.0}, "kept_back_bonds": {"to": "Al", "length_Å": [2.577, 2.703], "ICOHP_eV": [-1.92, -1.57], "ICOBI": [0.362, 0.297]}}, {"atoms": "1 lifted Ru, bonded to 5 I of the added atoms", "rise_Å": 2.25, "Bader_charge_e": [-1.83, -0.19], "change_of_Löwdin_charge_e": 0.01, "size_of_the_Hirshfeld_moment_μB": [0.3, 0.01], "back_bonds_an_atom": {"before": 6.0, "kept": 0.0, "broken": 6.0, "new": {"Al": 2.0}}}], "broken_back_bonds_in_the_cell": 11, "the_cell's_net_and_summed_absolute_moments_μB": {"before": [0.01, 6.2], "after": [3.29, 3.6], "note": "3.5 of that last sum lies on the held atoms at the slab's back, and not in the modified layer."}}, "levels_eV": {"work_function_before_and_after": {"r²SCAN+rVV10": [4.83, 5.92], "RPBE": [4.58, 5.61], "rev-vdW-DF2": [4.93, 5.83]}, "its_change": {"r²SCAN+rVV10": 1.09, "RPBE": 1.03, "rev-vdW-DF2": 0.91}}, "other_structures": {"others_that_r²SCAN+rVV10_relaxed_to_within_0.01_to_0.2_eV_a_cell": 0, "some_with_other_sites_or_bonds (which needn't be the next lowest)": [{"r²SCAN+rVV10_energy_above_this_one_eV_a_cell": 0.29, "added_atoms": "4 I bonded to 1 Al and 2 Ru; 2 I bonded to 1 Al, with at least one of those over 0.6 Å above it; 2 I bonded to 3 Ru; 1 I bonded to 1 Al; 1 I bonded to 1 Al and 1 Ru; 1 I bonded to 1 Al and 1 Ru, with at least one of those over 0.6 Å above it; 1 I bonded to 1 Al and 3 Ru. Broken bonds of the surface's own: 11. New ones: 2."}, {"r²SCAN+rVV10_energy_above_this_one_eV_a_cell": 0.72, "added_atoms": "3 I bonded to 1 Al; 3 I bonded to 2 Ru; 2 I bonded to 3 Ru; 1 I bonded to 1 Ru; 1 I bonded to 2 Al and 1 Ru, with at least one of those over 0.6 Å above it; 1 I bonded to 2 Al and 2 Ru; 1 I bonded to 5 Ru. Broken bonds of the surface's own: 11. New ones: 2."}]}, "structure": {"about": "Relaxed in r²SCAN+rVV10, in Cartesian Å, and without its 32 deepest atoms.", "cell": [[11.907, 0.0, 0.0], [-5.954, 8.42, 0.0], [0.0, 0.0, 26.0]], "added": ["I 5.95 4.80 17.00", "I 8.91 3.87 14.11", "I 5.08 2.23 13.75", "I 5.67 6.37 13.37", "I -3.68 7.26 10.92", "I 3.23 5.44 10.84", "I -1.09 3.84 10.69", "I 10.72 0.31 10.69", "I 6.98 3.85 10.67", "I 3.09 2.08 10.37", "I 6.91 0.16 10.27", "I -1.34 6.57 8.45"], "others": ["Al 6.46 4.14 14.66", "Ru 5.79 6.26 10.54", "Ru 8.94 4.10 8.68", "Ru 2.82 0.11 8.51", "Ru 8.98 0.00 8.49", "Ru 2.98 4.15 8.44", "Ru 5.82 8.41 8.32", "Ru 6.02 4.20 8.31", "Al 7.30 6.36 8.27", "Ru -0.08 4.27 8.25", "Al 1.63 6.26 8.22", "Al 4.50 6.22 8.20", "Al 7.47 2.06 8.19", "Al 1.33 2.14 8.16", "Al -1.49 2.14 8.15", "Al 4.53 2.15 8.09", "Ru -2.94 6.32 6.38", "Ru -0.02 6.29 6.24", "Al 1.48 0.00 6.24", "Al 7.47 4.22 6.23", "Al 1.48 8.39 6.23", "Al 4.44 4.20 6.22", "Al 1.52 4.20 6.22", "Ru 2.96 2.10 6.21", "Al 4.46 8.40 6.21", "Ru 2.98 6.32 6.20", "Ru 8.92 2.08 6.19", "Ru 5.98 2.09 6.18", "Al -1.52 4.16 6.17", "Ru 5.97 6.30 6.16", "Al 4.44 0.06 6.15", "Ru -0.02 2.10 6.14"]}, "notes_on_the_results": {"doubts": ["It's magnetic in r²SCAN+rVV10 (3.6 μB over all atoms) but hardly or not at all in RPBE, so that may be r²SCAN's known excess of magnetism.", "In RPBE the program warned of: density in vacuum.", "In rev-vdW-DF2 the program warned of: density in vacuum.", "Of the starting surface: It's magnetic in r²SCAN+rVV10 (6.2 μB over all atoms) but hardly or not at all in RPBE, so that may be r²SCAN's known excess of magnetism."]}, "run_times": ["r²SCAN+rVV10 relaxation of the starting surface in our DFT code, with other functionals' single points (64 atoms): 1,956 s on 16 vCPUs (AMD EPYC).", "r²SCAN+rVV10 relaxations of a gas in our DFT code, with other functionals' single points, 7 runs (1 to 5 atoms): 29 to 1,582 s each on 8 vCPUs (AMD EPYC).", "relaxations with the treatment undone, on the learned potential PET-MAD-S (1.6): 17 s on 32 vCPUs (AMD EPYC 9755).", "r²SCAN+rVV10 relaxations of the surfaces that products leave behind, in our DFT code, with other functionals' single points, 3 runs (63 to 75 atoms): 566 to 3,490 s each on 32 vCPUs (AMD EPYC, AMD EPYC 9755).", "basin hopping on the learned potentials PET-MAD-XS and PET-MAD-S (1.6), 3 runs (76 atoms): 1,140 to 1,758 s each on 16 vCPUs (AMD EPYC, Intel Xeon).", "random changes to structures, with no calculation, 3 runs: 4 to 6 s each on 4 vCPUs (AMD EPYC).", "relaxations with a learned potential, and not DFT, 5 runs (76 atoms): 1 to 30 s each on one shared H100.", "r²SCAN+rVV10 relaxations of a coverage's candidates in our DFT code, with other functionals' single points, 2 runs (76 atoms): 4,952 to 6,411 s each on 32 vCPUs (Intel Xeon)."]}